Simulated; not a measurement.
{"formula": "BaAl2Sb2O7", "space_group": "R32", "property": "piezoelectric response", "method": {"name": "r²SCAN, from the Berry phases and stresses of strained cells, the Born charges and the vibrations at Γ, at 0 K", "program": "dft", "known_error": "In our tests of r²SCAN on three crystals like wurtzite, d₃₃ was 2 to 20% from the measured one, and a soft crystal's coefficients, or those whose electrons' and atoms' parts largely cancel, can be much further off."}, "notes": ["The coefficients are the independent ones of one domain, in Voigt's notation, with x along a and y in the plane of a and b. e is for a held strain, and d for a free crystal.", "The values leave out spin–orbit coupling.", "The remaining notes are on the crystal's structure and ground state.", "The gap in r²SCAN is typically 20 to 30% too narrow, by our tests."], "structure": {"cell": {"a": 5.461, "c": 24.014}, "sites": [["Ba", "3a", 0, 0, 0], ["Al", "6c", 0, 0, 0.4286], ["Sb", "6c", 0, 0, 0.2205], ["O", "3b", 0, 0, 0.5], ["O", "18f", -0.0001, 0.5899, 0.0691]], "relaxed_in": "r²SCAN", "starting_structure": "a calculated one from the Materials Project"}, "values": {"largest_longitudinal_e_C_per_m2": 0.26, "largest_longitudinal_d_pC_per_N": 3.8, "largest_shear_d_pC_per_N": 7.6, "size_of_hydrostatic_d_pC_per_N": 0.0, "largest_longitudinal_g_mV_m_per_N": 45.7, "largest_thickness_coupling_k2_percent": 0.7, "largest_shear_thickness_coupling_k2_percent": 2.4, "largest_clamped_film_e31f_C_per_m2": 0.38, "largest_harvesting_figure_GPa": 1.8, "e_C_per_m2": {"e11": -0.26, "e14": -0.04}, "d_pC_per_N": {"d11": -3.8, "d14": -1.3}, "elastic_constants_GPa": {"C11": 124, "C12": 56.5, "C13": 31.7, "C33": 83.2, "C44": 14.9, "C14": 2.1}}, "ground_state": {"method": "r²SCAN", "program": "dft", "energy_above_hull_meV_per_atom": 2, "magnetic_order": "none"}, "notes_on_the_results": {"notes": ["The longitudinal e is largest in size along a, at −0.26 C/m². Of that, +0.31 comes from the electrons with the atoms held, and −0.57 from the atoms' shifts.", "A plate's most nearly longitudinal thickness vibration has a coupling k² of up to 0.7%, with the plate's normal along a. Along it, the static permittivity with the cell held is 9.1, and the stiffness against stretching is 124 GPa. A shear thickness vibration's k² is up to 2.4%, with the normal along (x, y, z) = (0.00, 1.00, 0.07). Its motion is along (x, y, z) = (1.00, 0.00, 0.00), with an e of 0.26 C/m² in size and a stiffness at zero field of 33.8 GPa. The static permittivity along that normal is 9.1.", "In a film that its substrate holds in the plane, the transverse coefficient e₃₁,f, which is the charge on its faces for a stretch in the plane, is up to 0.38 C/m² in size, with the film's normal along a. With that normal, e₃₁,f is +0.38 C/m² for a stretch along (x, y, z) = (0.00, 1.00, −0.10), against +0.06 for one across that. Of the +0.38, −0.44 comes from the electrons with the atoms held, and +0.82 from the atoms' shifts, to which the vibration at 724 cm⁻¹ (68% O and 32% Al, by kinetic energy) gives +0.43. The harvesting figure e₃₁,f²/ε is up to 1.8 GPa, with the normal along a, where the film's relative permittivity is 9.2.", "In size, the largest longitudinal d is 3.8 pC/N, along a. The largest voltage coefficient g of a plate with electrodes on its faces, which is d over the free crystal's permittivity, both along its normal, is 45.7 mV m/N, along a. The largest shear coefficient of any cut is 7.6 pC/N in size, with the field along (x, y, z) = (0.00, 1.00, 0.09), and the shear in a plane that contains the field. The crystal isn't polar, so an equal pressure on all sides gives no polarisation."]}, "run_times": {"this_property": ["r²SCAN DFPT Γ-point phonons, permittivity and Born charges with their ground state (12 atoms, 49 k-points, 49-point k-mesh for the density and further k-points of its own for the field's response): 14 s on 16 vCPUs (AMD EPYC).", "r²SCAN single point with Berry-phase polarisation, 5 runs (12 atoms, 5×5×5 k-mesh): 15 to 27 s each on 4 vCPUs (AMD EPYC), summing to 1.9 min.", "Together these used 11 vCPU-minutes."]}}